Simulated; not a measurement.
{"formula": "TaNbPd4", "space_group": "Pmmm", "property": "relaxed structure and formation energy", "method": {"name": "r²SCAN", "program": "dft", "known_error": "On alloys and other crystals with few anions or none in our tests, it missed measured formation enthalpies by 0.05 eV per atom and volumes by 1.5% on average. Its competing phases and elements may have used one too. Put on one zero, their energies agreed within 0.13 meV per atom in nine of ten, but about one magnetic run in fifty ended in another state."}, "notes": ["A learned potential took the relaxation's first steps, and DFT finished it. No distortion of lower symmetry was looked for, except any that an order of spins or orbitals brings, so the crystal may be unstable against one.", "The values with spin–orbit coupling rest on a further run, with no atom moved. All the others leave it out.", "The hull is built from a list of measured and predicted phases of these elements, in the same method. Most of those were relaxed by a learned potential and then loosely by DFT, which in a few left the potential's cell as it was.", "In our tests the cohesive energies of 22 transition metals missed by 0.4 eV per atom on average, and a compound carries its elements' errors in proportion.", "The states at the Fermi level are averaged over about 0.1 eV.", "A label such as Pd1 counts that element's sites, in the structure's order.", "The formation energy is relative to bcc Ta, bcc Nb and fcc Pd (ferromagnetic in r²SCAN, unlike the real metal; the moments lower that metal by about 10 meV per Pd atom).", "Our list of phases has no other structure of this formula, so none was compared."], "values": {"formation_energy_eV_per_atom": -0.445, "energy_above_hull_meV_per_atom": 1, "cohesive_energy_eV_per_atom": 5.58, "band_gap_eV": 0.0, "states_at_fermi_level_per_eV_per_atom": 0.58, "unenhanced_sommerfeld_coefficient_mJ_per_K2_per_mol_of_atoms": 1.38, "density_g_per_cm3": 12.44, "volume_Å3_per_atom": 15.56, "magnetic_order": "none", "formation_energy_with_spin_orbit_eV_per_atom": -0.444, "band_gap_with_spin_orbit_eV": 0.0, "states_at_fermi_level_with_spin_orbit_per_eV_per_atom": 0.59, "dimensions_of_bonding": 3, "is_polar": false, "nearest_neighbours_Å": {"Pd–Pd": 2.78, "Ta–Pd": 2.78, "Nb–Pd": 2.79}, "neighbours": {"Ta": "10 Pd (8 at 2.78 and 2 at 2.81 Å) and 2 Ta at 2.85 Å [cuboctahedron]", "Nb": "10 Pd (8 at 2.79 and 2 at 2.82 Å) and 2 Nb at 2.85 Å [cuboctahedron]", "Pd1": "4 Nb at 2.79 Å, 7 Pd (4 at 2.80, 1 at 2.81 and 2 at 2.85 Å) and 1 Ta at 2.81 Å [cuboctahedron]", "Pd2": "7 Pd (1 at 2.78, 4 at 2.80 and 2 at 2.85 Å), 4 Ta at 2.78 Å and 1 Nb at 2.82 Å [cuboctahedron]"}, "lowest_mixture_of_other_formulas": [{"formula": "NbPd2", "space_group": "Immm", "share_of_atoms": 0.5, "formation_energy_eV_per_atom": -0.436, "structure_is_from": "the Materials Project"}, {"formula": "TaPd2", "space_group": "Immm", "share_of_atoms": 0.5, "formation_energy_eV_per_atom": -0.456, "structure_is_from": "the Materials Project"}], "energy_above_that_mixture_meV_per_atom": 1}, "structure": {"cell": {"a": 2.853, "b": 3.884, "c": 8.425}, "sites": [["Ta", "1a", 0, 0, 0], ["Nb", "1h", 0.5, 0.5, 0.5], ["Pd", "2q", 0, 0, 0.3333], ["Pd", "2t", 0.5, 0.5, 0.1651]], "relaxed_in": "r²SCAN", "before_relaxation": {"source": "a calculated one from the Open Quantum Materials Database", "space_group": "Pmmm", "cell": {"a": 2.858, "b": 3.902, "c": 8.473}, "sites": [["Ta", "1a", 0, 0, 0], ["Nb", "1h", 0.5, 0.5, 0.5], ["Pd", "2q", 0, 0, 0.3335], ["Pd", "2t", 0.5, 0.5, 0.1649]]}}, "notes_on_the_results": {"notes": ["No lower state came from starting with parallel or opposed spins."]}, "run_times": {"relaxation_and_ground_state": ["The learned potential PET-MAD, first guess at the structure, which DFT may not use (6 atoms): 11 s on 4 vCPUs (Intel Xeon).", "r²SCAN single point, 13 runs: from 6 s (6 atoms, 100 k-points, spin-polarised) to 30 s (12 atoms, 180 k-points, spin-polarised, light settings) on 4 vCPUs (AMD EPYC), summing to 3.6 min.", "r²SCAN relaxation (6 atoms, 378 k-points, 6 steps): 27 s on 4 vCPUs (AMD EPYC).", "r²SCAN single point with band energies (6 atoms, 480 k-points, bands at 391 k-points): 9 s on 16 vCPUs (AMD EPYC).", "r²SCAN single point with density of states (6 atoms, 216 k-points, 1,728-point k-mesh for the density of states): 17 s on 4 vCPUs (AMD EPYC).", "r²SCAN+SOC single point with density of states (6 atoms, 216 k-points, 1,728-point k-mesh for the density of states): 19 s on 16 vCPUs (AMD EPYC).", "Together these used 26 vCPU-minutes."]}}